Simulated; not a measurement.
{"formula": "MnSn2S3", "space_group": "Pnma", "property": "Mössbauer parameters", "of": {"nucleus": "119Sn"}, "method": {"name": "r²SCAN+rVV10", "program": "dft", "known_error": "In our tests its isomer shifts missed 27 measured ones by 0.12 mm/s on average, and its splittings were typically a quarter off, and too large for tin(II)."}, "notes": ["The parameters are for atoms at rest. Velocities are for the γ ray of 23.87 keV. The splitting has the sign of eQVzz, for the excited level's tabulated quadrupole moment Q of −132 mb (Stone, IAEA, INDC(NDS)-0833, 2021). A site's number counts its element's sites in the structure's order.", "The hyperfine field rests on the calculated magnetic order, leaves out its orbital and dipolar parts, and isn't given as a value. At Sb in Pd₂MnSb it was 15% too large (Phys. Rev. C 13, OSTI 7362589).", "The isomer shift is against CaSnO₃ or SnO₂, from the density at the nucleus by a straight line that is fitted to the measured shifts of 27 sites. How well it ranks similar crystals hasn't been tested.", "Spin–orbit coupling is left out, which can move the gradients at and beside Sn. In our tests it moved some heavy elements' by next to nothing, and Bi's in Bi₂Se₃ by over half.", "The gradients are those of the magnetic state, whose order, uneven filling of the orbitals or slight distortion can give a site a gradient or an asymmetry that the structure's symmetry forbids.", "Where the asymmetry is near 1, the signs and Vzz's axis say little.", "The remaining notes are on the crystal's structure and ground state.", "Without a U, the gap in r²SCAN+rVV10 of a compound with moments on an open d shell can be several times too narrow.", "r²SCAN+rVV10 can choose the wrong magnetic order, or give one to a crystal that really has none."], "structure": {"cell": {"a": 8.435, "b": 4.016, "c": 17.006}, "sites": [["Mn", "4c", 0.1282, 0.25, 0.1301], ["Sn", "4c", 0.0689, 0.25, 0.7364], ["Sn", "4c", 0.1949, 0.25, 0.456], ["S", "4c", 0.02, 0.25, 0.8903], ["S", "4c", 0.1462, 0.25, 0.2716], ["S", "4c", 0.3704, 0.25, 0.0579]], "relaxed_in": "r²SCAN+rVV10", "starting_structure": "a calculated one from the Alexandria database"}, "values": {"sites": {"Sn1": {"isomer_shift_mm_per_s": 3.48, "quadrupole_splitting_mm_per_s": 0.82, "Vzz_1e21_V_per_m2": -9.84, "asymmetry": 0.13, "Vzz_axis": "at 35° to its shortest bond (to S)", "contact_hyperfine_field_T": null}, "Sn2": {"isomer_shift_mm_per_s": 3.8, "quadrupole_splitting_mm_per_s": -0.85, "Vzz_1e21_V_per_m2": 9.25, "asymmetry": 0.82, "Vzz_axis": "at 74° to its shortest bond (to S)", "contact_hyperfine_field_T": null}}, "mean_isomer_shift_mm_per_s": 3.64}, "ground_state": {"method": "r²SCAN+rVV10", "program": "dft", "energy_above_hull_meV_per_atom": 105, "magnetic_order": "antiferromagnetic"}, "notes_on_the_results": {"notes": ["At Sn1 the calculation gives a contact hyperfine field of zero.", "At Sn2 the calculation gives a contact hyperfine field of size 4.8 T.", "By Löwdin's projections, Sn1's valence shell holds 1.84 s and 1.76 p electrons, of which the p orbital along the axis of Vzz holds 0.68 electrons, and the two across it 0.54 each on average; Sn2's valence shell holds 1.90 s and 1.59 p electrons, of which the p orbital along the axis of Vzz holds 0.47 electrons, and the two across it 0.56 each on average. These counts move charge from anions to cations, so they compare only between sites with like neighbours, and to about 0.03 electron. In our tests an imbalance of under 0.2 electron followed the gradient poorly. In a few test crystals an s electron was worth about +3.6 mm/s of shift, and a p electron −0.4."]}, "run_times": {"this_property": ["r²SCAN+rVV10 single point with electric field gradients (48 atoms, 48 k-points, spin-polarised): 2.6 min on 16 vCPUs (AMD EPYC).", "r²SCAN+rVV10 single point (48 atoms, 48 k-points, spin-polarised): 2.9 min on 16 vCPUs (AMD EPYC).", "Together these used 89 vCPU-minutes."]}}